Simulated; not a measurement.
{"material": "Zr on ZnTe(001)", "family": "semiconductors under one contact", "design": {"semiconductor": "ZnTe", "face": "(001)", "contact": "Zr"}, "name": "Zr on ZnTe(001)", "semiconductor": "ZnTe", "semiconductor_face": "(001)", "contact": "Zr", "contact_structure": "hcp", "contact_space_group": "P6_3/mmc", "spin": "none, so any magnetic order is left out", "terminating_element": null, "segregated_element": null, "method": "Periodic cells of alternating semiconductor and contact, each with two interfaces and its own orientation of the contact, which takes the strain. The learned potential PET-MAD chose each cell's endings and arrangement. Our DFT code then relaxed all but the semiconductor's middle in r²SCAN (PAW, 480 eV). A barrier joins r²SCAN's Fermi level to the bulk's HSE06 band edges through the electrostatic potential in that middle, with spin–orbit coupling in the valence edge. It and the interface energy are means of the cell's two interfaces. The interface energy is against the bulk semiconductor and the strained contact, whose strain energy is the learned potential's, at the chemical potentials given, which are in the middle of any range that is left free, and against the pure element for any added atoms. That with no reservoir has each cell at the potentials that favour it least, of those that the two crystals allow. A relaxation has settled once its forces are under 0.12 eV/Å and the next step promises under 0.03 eV, or once they are under 0.35 eV/Å and two steps have gained under 0.03 eV.", "check_against_measurements": {"summary": "The calculated electron barriers were compared with 84 published values, for cleanly laid metals and a few silicides on 16 semiconductors, and their difference between two semiconductors under one contact was 0.42 eV off (root mean square), or 0.38 eV without two partly finished cases. Diamond, SiC, GaN and ZnO were then set aside, as their barriers had been 0.6 to 1.2 eV off in separate checks of changing the contact, and on the other eleven it was 0.30 eV off, against 0.58 eV for predicting none, with barriers that were 0.16 eV too low on average, and nearly 0.4 eV on ZnS, ZnTe and CdTe. The difference between two contacts on one III–V crystal was worse than predicting none, and so was that between two nitrides or other such compounds on Si or Ge. On Ge, counting a later comparison, six of the seven contacts that were calculated under 0.35 eV measure 0.49 to 0.60. The ordered alloys, InAs, GaSb, AlSb, AlP, BP, BAs, BeTe, CdSe, the polar faces of CdS, compound contacts on any of these but Si and Ge, hole barriers, interface energies and the effect of changing the face are unchecked.", "properties": {"electron barrier": {"bar": "missed, with an error in a change of 0.42 eV, against a bar of 0.40 and 1.50 for predicting no change, once two partly finished cases are counted", "least_change_taken_as_resolved": "0.45 eV"}}, "failed": {"a barrier's change between two contacts on one III–V crystal": "an error in a change of 0.22 eV, against a bar of 0.40 and 0.17 for predicting no change", "a barrier's change between two nitrides or other such compounds on Si or Ge": "an error in a change of 0.36 eV, against a bar of 0.40 and 0.26 for predicting no change"}}, "notes": ["every interface is clean and at 0 K; the search lets the outer 3 to 4 Å of each crystal mix, which for a reactive metal can take up most or all of the contact, as that may be only 11 Å thick", "the search is short and can miss the lowest arrangement, and the barriers have no image lowering or band bending", "the k-mesh is shifted to leave out the zone's centre, so states at a band's very edge aren't sampled; a negative barrier means that the Fermi level lies in the band, and its size is rough", "VASP supplied the band edges' small steps from the k-mesh to the true extrema, and the spin–orbit shift"], "caution": "Some of these results are doubtful; see the notes after them.", "electron_barrier_eV": 1.07, "hole_barrier_eV": 0.89, "hse06_band_gap_eV": 1.96, "interface_energy_J_per_m2": -0.41, "interface_energy_with_no_reservoir_J_per_m2": -0.07, "values_are": "means over the cells", "cells_without_a_result": 0, "barrier_standard_error_eV": 0.07, "barrier_standard_error_is": "from the 0.14 eV by which such a contact's cells usually scatter", "chemical_potentials_against_the_elements_eV": {"Zn": -0.57, "Te": -0.57, "Zr": 0.0}, "cells": [{"contact_face": "(10-11)", "contact_strains_percent": [4.2, -5.8], "area_angstrom2": 74.8, "formula": "Te36Zn31Zr44", "electron_barrier_eV": 0.96, "hole_barrier_eV": 1.0, "interface_energy_J_per_m2": -0.46, "k_mesh": [4, 2, 1], "largest_force_eV_per_angstrom": 0.082, "relaxation_settled": true, "thickest_mixed_layer_angstrom": 2.7, "contact_atoms": 44, "contact_atoms_over_3.6_angstrom_from_the_semiconductors": 20, "structure_from_the_learned_potential": {"lattice_angstrom": [[4.324, 4.324, 0.0], [-8.647, 8.647, 0.0], [-3.106, 0.514, 38.967]], "species": ["Zr", "Zr", "Zr", "Zr", "Zr", "Zr", "Zr", "Zr", "Te", "Zr", "Zr", "Zr", "Zr", "Zr", "Zr", "Zr", "Te", "Zn", "Zr", "Te", "Te", "Zn", "Te", "Zn", "Zn", "Te", "Te", "Te", "Te", "Zn", "Zn", "Zn", "Zn", "Te", "Te", "Te", "Te", "Zn", "Zn", "Zn", "Zn", "Te", "Te", "Te", "Te", "Zn", "Zn", "Zn", "Zn", "Te", "Te", "Te", "Te", "Zn", "Zn", "Zn", "Zn", "Te", "Te", "Te", "Te", "Zn", "Zn", "Zn", "Zn", "Te", "Te", "Te", "Te", "Zn", "Zn", "Zn", "Zn", "Te", "Te", "Te", "Te", "Zn", "Zn", "Zr", "Zr", "Zr", "Zr", "Te", "Te", "Te", "Zn", "Zr", "Zr", "Zr", "Zr", "Zr", "Zr", "Zr", "Zr", "Zr", "Zr", "Zr", "Zr", "Zr", "Zr", "Zr", "Zr", "Zr", "Zr", "Zr", "Zr", "Zr", "Zr", "Zr", "Zr"], "cartesian_positions_angstrom": [[0.984, 3.31, -17.658], [3.13, 5.461, -17.665], [-4.471, 6.566, -17.546], [-1.283, 5.57, -17.699], [-3.464, 3.363, -17.664], [-2.297, 8.71, -17.44], [-4.557, 10.987, -17.342], [-6.747, 8.858, -17.289], [-1.314, 3.447, -15.542], [0.969, 5.488, -15.234], [-2.204, 6.548, -15.104], [-4.37, 4.386, -15.072], [-2.32, 10.871, -15.032], [-4.477, 8.709, -14.993], [4.108, 4.497, -14.783], [2.014, 2.408, -14.773], [-4.232, 6.414, -12.937], [-6.53, 8.493, -12.823], [-2.051, 4.218, -12.842], [-0.181, 6.697, -12.816], [-4.355, 10.757, -12.778], [2.062, 4.607, -12.707], [0.058, 2.116, -12.452], [-2.316, 6.554, -10.864], [2.178, 2.165, -10.777], [-2.18, 8.899, -9.996], [-6.404, 8.405, -9.984], [2.161, 4.561, -9.93], [-2.197, 4.18, -9.875], [-8.579, 8.642, -8.45], [-4.23, 8.63, -8.398], [-0.126, 8.642, -8.396], [-0.003, 4.332, -8.385], [0.021, 2.15, -6.9], [-0.01, 6.489, -6.872], [-4.316, 6.477, -6.869], [-4.338, 10.816, -6.899], [-2.162, 10.809, -5.35], [2.162, 2.162, -5.35], [2.162, 6.486, -5.35], [-2.162, 6.486, -5.35], [-6.486, 8.647, -3.822], [2.162, 4.324, -3.822], [-2.162, 4.324, -3.822], [-2.162, 8.647, -3.822], [0.0, 8.647, -2.293], [-4.324, 8.647, -2.293], [4.324, 4.324, -2.293], [0.0, 4.324, -2.293], [-4.324, 6.486, -0.764], [-4.324, 10.809, -0.764], [0.0, 2.162, -0.764], [0.0, 6.486, -0.764], [2.162, 6.486, 0.764], [-2.162, 6.486, 0.764], [-2.162, 10.809, 0.764], [2.162, 2.162, 0.764], [-2.162, 4.324, 2.293], [-2.162, 8.647, 2.293], [-6.486, 8.647, 2.293], [2.162, 4.324, 2.293], [4.324, 4.324, 3.822], [0.0, 4.324, 3.822], [0.0, 8.647, 3.822], [-4.324, 8.647, 3.822], [0.0, 2.162, 5.35], [0.0, 6.486, 5.35], [-4.324, 6.486, 5.35], [-4.324, 10.809, 5.35], [-2.18, 10.834, 6.874], [2.181, 2.14, 6.891], [2.157, 6.467, 6.854], [-2.159, 6.486, 6.867], [-1.887, 4.306, 8.399], [-2.344, 8.654, 8.412], [2.002, 4.322, 8.417], [-6.39, 8.63, 8.453], [-4.258, 4.352, 9.359], [-0.048, 0.656, 9.637], [2.102, 4.257, 11.376], [-1.791, 8.973, 11.366], [-2.283, 4.222, 11.398], [-6.662, 8.452, 11.433], [-4.547, 10.698, 11.478], [-0.042, 6.362, 11.713], [-4.052, 6.814, 11.758], [-0.14, 1.935, 11.849], [-4.173, 4.411, 13.792], [-2.023, 6.597, 13.934], [-6.601, 10.51, 13.821], [-4.416, 12.667, 13.892], [-3.512, 9.44, 13.971], [-0.162, 4.057, 13.866], [2.031, 6.22, 13.948], [-5.665, 7.244, 14.244], [-3.452, 7.208, 16.465], [-1.294, 9.29, 16.337], [2.078, 3.96, 16.317], [-0.1, 1.814, 16.327], [-5.661, 9.482, 16.567], [-3.513, 11.588, 16.605], [-0.149, 6.234, 16.444], [-2.323, 4.124, 16.352], [-3.414, 9.318, 18.846], [-5.566, 7.186, 18.788], [2.128, 6.089, 18.835], [-0.012, 3.892, 18.797], [-5.582, 11.583, 19.111], [-7.741, 9.43, 19.119], [-0.134, 8.303, 18.903], [-2.233, 6.068, 18.964]]}, "structure_relaxed_in_r2scan": {"lattice_angstrom": [[4.324, 4.324, 0.0], [-8.647, 8.647, 0.0], [-2.972, 0.391, 38.927]], "species": ["Zr", "Zr", "Zr", "Zr", "Zr", "Zr", "Zr", "Zr", "Te", "Zr", "Zr", "Zr", "Zr", "Zr", "Zr", "Zr", "Te", "Zn", "Zr", "Te", "Te", "Zn", "Te", "Zn", "Zn", "Te", "Te", "Te", "Te", "Zn", "Zn", "Zn", "Zn", "Te", "Te", "Te", "Te", "Zn", "Zn", "Zn", "Zn", "Te", "Te", "Te", "Te", "Zn", "Zn", "Zn", "Zn", "Te", "Te", "Te", "Te", "Zn", "Zn", "Zn", "Zn", "Te", "Te", "Te", "Te", "Zn", "Zn", "Zn", "Zn", "Te", "Te", "Te", "Te", "Zn", "Zn", "Zn", "Zn", "Te", "Te", "Te", "Te", "Zn", "Zn", "Zr", "Zr", "Zr", "Zr", "Te", "Te", "Te", "Zn", "Zr", "Zr", "Zr", "Zr", "Zr", "Zr", "Zr", "Zr", "Zr", "Zr", "Zr", "Zr", "Zr", "Zr", "Zr", "Zr", "Zr", "Zr", "Zr", "Zr", "Zr", "Zr", "Zr", "Zr"], "cartesian_positions_angstrom": [[0.989, 3.295, -17.726], [3.108, 5.429, -17.732], [-4.443, 6.55, -17.536], [-1.246, 5.55, -17.742], [-3.439, 3.374, -17.708], [-2.278, 8.695, -17.466], [-4.607, 11.0, -17.268], [-6.759, 8.827, -17.241], [-1.25, 3.372, -15.572], [0.95, 5.487, -15.31], [-2.207, 6.512, -15.099], [-4.35, 4.352, -15.043], [-2.31, 10.859, -15.021], [-4.492, 8.673, -14.992], [4.069, 4.579, -14.762], [1.943, 2.451, -14.751], [-4.242, 6.397, -12.917], [-6.544, 8.512, -12.836], [-2.043, 4.176, -12.891], [-0.154, 6.66, -12.815], [-4.406, 10.786, -12.81], [1.994, 4.664, -12.723], [0.09, 2.118, -12.406], [-2.314, 6.547, -10.917], [2.256, 2.167, -10.732], [-2.175, 8.879, -9.984], [-6.404, 8.394, -9.979], [2.162, 4.565, -9.922], [-2.201, 4.178, -9.884], [-8.575, 8.649, -8.452], [-4.222, 8.623, -8.397], [-0.122, 8.64, -8.398], [-0.006, 4.326, -8.398], [0.017, 2.152, -6.889], [-0.008, 6.483, -6.867], [-4.319, 6.476, -6.859], [-4.336, 10.816, -6.891], [-2.162, 10.809, -5.35], [2.162, 2.162, -5.35], [2.162, 6.486, -5.35], [-2.162, 6.486, -5.35], [-6.486, 8.647, -3.822], [2.162, 4.324, -3.822], [-2.162, 4.324, -3.822], [-2.162, 8.647, -3.822], [0.0, 8.647, -2.293], [-4.324, 8.647, -2.293], [4.324, 4.324, -2.293], [0.0, 4.324, -2.293], [-4.324, 6.486, -0.764], [-4.324, 10.809, -0.764], [0.0, 2.162, -0.764], [0.0, 6.486, -0.764], [2.162, 6.486, 0.764], [-2.162, 6.486, 0.764], [-2.162, 10.809, 0.764], [2.162, 2.162, 0.764], [-2.162, 4.324, 2.293], [-2.162, 8.647, 2.293], [-6.486, 8.647, 2.293], [2.162, 4.324, 2.293], [4.324, 4.324, 3.822], [0.0, 4.324, 3.822], [0.0, 8.647, 3.822], [-4.324, 8.647, 3.822], [0.0, 2.162, 5.35], [0.0, 6.486, 5.35], [-4.324, 6.486, 5.35], [-4.324, 10.809, 5.35], [-2.178, 10.819, 6.886], [2.179, 2.145, 6.898], [2.156, 6.463, 6.864], [-2.158, 6.486, 6.887], [-1.89, 4.296, 8.411], [-2.386, 8.654, 8.429], [1.984, 4.316, 8.41], [-6.417, 8.631, 8.445], [-4.289, 4.349, 9.31], [-0.085, 0.708, 9.588], [2.104, 4.245, 11.426], [-1.701, 8.942, 11.43], [-2.41, 4.299, 11.424], [-6.723, 8.533, 11.448], [-4.502, 10.71, 11.506], [-0.07, 6.345, 11.69], [-4.138, 6.888, 11.79], [-0.154, 1.982, 11.832], [-4.195, 4.441, 13.822], [-2.048, 6.643, 13.887], [-6.635, 10.593, 13.775], [-4.408, 12.711, 13.896], [-3.519, 9.506, 14.072], [-0.217, 4.083, 13.868], [2.006, 6.231, 13.894], [-5.683, 7.314, 14.29], [-3.514, 7.283, 16.414], [-1.284, 9.314, 16.359], [2.093, 3.973, 16.253], [-0.12, 1.805, 16.278], [-5.712, 9.538, 16.637], [-3.501, 11.618, 16.687], [-0.091, 6.172, 16.394], [-2.306, 4.102, 16.374], [-3.322, 9.232, 18.793], [-5.476, 7.113, 18.754], [2.206, 5.986, 18.758], [0.039, 3.819, 18.724], [-5.523, 11.506, 19.188], [-7.658, 9.348, 19.202], [-0.045, 8.24, 18.87], [-2.158, 6.026, 18.862]]}}, {"contact_face": "(10-10)", "contact_strains_percent": [-1.1, -5.8], "area_angstrom2": 93.5, "formula": "Te46Zn39Zr50", "electron_barrier_eV": 1.17, "hole_barrier_eV": 0.79, "interface_energy_J_per_m2": -0.47, "k_mesh": [4, 2, 1], "largest_force_eV_per_angstrom": 0.078, "relaxation_settled": true, "thickest_mixed_layer_angstrom": 2.3, "contact_atoms": 50, "contact_atoms_over_3.6_angstrom_from_the_semiconductors": 19, "structure_from_the_learned_potential": {"lattice_angstrom": [[4.324, 4.324, 0.0], [-12.971, 8.647, 0.0], [3.879, -6.271, 37.862]], "species": ["Zr", "Zr", "Zr", "Zr", "Zr", "Zr", "Zr", "Zr", "Zr", "Zr", "Zr", "Zr", "Te", "Te", "Te", "Zr", "Zr", "Zr", "Zn", "Te", "Te", "Zn", "Zr", "Zn", "Zn", "Te", "Te", "Te", "Te", "Te", "Zn", "Zn", "Zn", "Zn", "Zn", "Te", "Te", "Te", "Te", "Te", "Zn", "Zn", "Zn", "Zn", "Zn", "Te", "Te", "Te", "Te", "Te", "Zn", "Zn", "Zn", "Zn", "Zn", "Te", "Te", "Te", "Te", "Te", "Zn", "Zn", "Zn", "Zn", "Zn", "Te", "Te", "Te", "Te", "Te", "Zn", "Zn", "Zn", "Zn", "Zn", "Te", "Te", "Te", "Te", "Te", "Zn", "Zn", "Zn", "Zn", "Zn", "Te", "Te", "Te", "Te", "Te", "Zn", "Zn", "Zn", "Zn", "Zr", "Te", "Te", "Zn", "Te", "Zr", "Zr", "Zr", "Te", "Te", "Te", "Zr", "Zr", "Zr", "Zr", "Zr", "Zr", "Zr", "Zr", "Zr", "Zr", "Zr", "Zr", "Zr", "Zr", "Zr", "Zr", "Zr", "Zr", "Zr", "Zr", "Zr", "Zr", "Zr", "Zr", "Zr", "Zr", "Zr", "Zr", "Zr", "Zr"], "cartesian_positions_angstrom": [[-3.91, 2.873, -16.631], [-1.766, 5.075, -16.378], [-6.427, 7.781, -16.348], [-4.308, 9.859, -16.292], [-9.94, 11.134, -16.184], [-12.052, 9.02, -16.186], [-4.454, 5.705, -14.975], [-1.124, 2.361, -14.853], [-2.351, 7.797, -14.892], [-9.085, 8.206, -14.773], [1.004, 4.509, -14.808], [-7.227, 10.706, -14.688], [-7.067, 6.226, -13.79], [-3.925, 3.061, -13.713], [3.722, 3.963, -13.508], [-10.876, 9.863, -13.244], [-5.33, 8.914, -13.24], [-1.64, 5.088, -13.006], [-8.074, 9.392, -12.323], [-3.657, 6.859, -12.355], [0.212, 3.074, -12.255], [-10.181, 7.154, -12.196], [-2.376, 1.671, -11.767], [-8.076, 6.173, -11.099], [-0.699, 6.63, -10.71], [-10.826, 8.869, -10.228], [-6.584, 8.382, -10.217], [-2.277, 4.086, -9.99], [-6.443, 4.38, -9.79], [2.244, 4.175, -9.653], [-8.729, 8.724, -8.583], [-12.799, 8.657, -8.39], [-4.389, 8.628, -8.428], [-0.046, 4.249, -8.376], [-4.316, 4.416, -8.287], [0.012, 2.131, -6.835], [-8.685, 6.537, -6.981], [-8.606, 10.786, -6.915], [-0.022, 6.472, -6.896], [-4.327, 6.55, -6.829], [-6.486, 10.809, -5.35], [-2.162, 6.486, -5.35], [-6.486, 6.486, -5.35], [2.162, 2.162, -5.35], [-2.162, 2.162, -5.35], [-10.809, 8.647, -3.822], [-2.162, 8.647, -3.822], [-6.486, 8.647, -3.822], [2.162, 4.324, -3.822], [-2.162, 4.324, -3.822], [-4.324, 8.647, -2.293], [0.0, 4.324, -2.293], [-4.324, 4.324, -2.293], [-8.647, 8.647, -2.293], [4.324, 4.324, -2.293], [-8.647, 6.486, -0.764], [0.0, 6.486, -0.764], [-4.324, 6.486, -0.764], [-8.647, 10.809, -0.764], [0.0, 2.162, -0.764], [-2.162, 6.486, 0.764], [2.162, 2.162, 0.764], [-2.162, 2.162, 0.764], [-6.486, 6.486, 0.764], [-6.486, 10.809, 0.764], [-2.162, 8.647, 2.293], [2.162, 4.324, 2.293], [-2.162, 4.324, 2.293], [-6.486, 8.647, 2.293], [-10.809, 8.647, 2.293], [0.0, 4.324, 3.822], [-8.647, 8.647, 3.822], [4.324, 4.324, 3.822], [-4.324, 4.324, 3.822], [-4.324, 8.647, 3.822], [0.0, 6.486, 5.35], [-8.647, 10.809, 5.35], [0.0, 2.162, 5.35], [-4.324, 6.486, 5.35], [-8.647, 6.486, 5.35], [2.188, 2.036, 6.894], [-6.508, 6.365, 6.874], [-6.463, 10.82, 6.861], [-2.192, 2.061, 6.837], [-2.12, 6.671, 6.882], [-2.402, 4.375, 8.168], [-11.011, 8.57, 8.423], [-6.27, 4.39, 8.66], [-6.467, 8.546, 8.352], [2.108, 4.385, 8.587], [-4.285, 7.43, 9.592], [-0.271, 4.024, 9.662], [-8.832, 8.621, 9.774], [-1.33, 1.859, 10.339], [-3.771, 4.778, 10.751], [-1.071, 6.167, 11.276], [-4.757, 10.101, 11.407], [-7.13, 8.497, 11.511], [1.442, 1.629, 11.659], [-3.154, 7.92, 12.224], [-0.565, 3.525, 12.57], [-9.651, 8.364, 12.652], [-5.327, 5.812, 12.893], [1.997, 5.372, 12.975], [-7.894, 10.896, 13.106], [-5.835, 8.83, 13.948], [-4.349, 3.061, 13.769], [-2.445, 5.435, 13.997], [-7.904, 6.522, 14.142], [2.406, 2.707, 14.204], [0.305, 0.592, 14.196], [-2.867, 8.19, 15.565], [-10.675, 7.38, 15.661], [-1.565, 2.597, 15.567], [-8.578, 9.495, 15.716], [0.558, 4.691, 15.634], [-5.015, 6.073, 15.795], [1.372, 1.708, 17.022], [-2.18, 5.367, 17.137], [-5.7, 8.922, 16.984], [3.518, 3.892, 16.999], [-4.347, 3.205, 16.868], [-7.849, 6.708, 17.198], [-0.399, 3.551, 18.541], [-3.947, 7.195, 18.616], [-7.542, 10.687, 18.569], [1.742, 5.773, 18.494], [-6.048, 4.901, 18.626], [-9.725, 8.536, 18.59], [2.434, 2.891, 19.951], [-1.054, 6.416, 19.986], [-4.595, 9.954, 20.107], [0.283, 0.704, 19.951], [-3.251, 4.289, 20.021], [-6.717, 7.723, 20.064]]}, "structure_relaxed_in_r2scan": {"lattice_angstrom": [[4.324, 4.324, 0.0], [-12.971, 8.647, 0.0], [3.778, -6.281, 37.924]], "species": ["Zr", "Zr", "Zr", "Zr", "Zr", "Zr", "Zr", "Zr", "Zr", "Zr", "Zr", "Zr", "Te", "Te", "Te", "Zr", "Zr", "Zr", "Zn", "Te", "Te", "Zn", "Zr", "Zn", "Zn", "Te", "Te", "Te", "Te", "Te", "Zn", "Zn", "Zn", "Zn", "Zn", "Te", "Te", "Te", "Te", "Te", "Zn", "Zn", "Zn", "Zn", "Zn", "Te", "Te", "Te", "Te", "Te", "Zn", "Zn", "Zn", "Zn", "Zn", "Te", "Te", "Te", "Te", "Te", "Zn", "Zn", "Zn", "Zn", "Zn", "Te", "Te", "Te", "Te", "Te", "Zn", "Zn", "Zn", "Zn", "Zn", "Te", "Te", "Te", "Te", "Te", "Zn", "Zn", "Zn", "Zn", "Zn", "Te", "Te", "Te", "Te", "Te", "Zn", "Zn", "Zn", "Zn", "Zr", "Te", "Te", "Zn", "Te", "Zr", "Zr", "Zr", "Te", "Te", "Te", "Zr", "Zr", "Zr", "Zr", "Zr", "Zr", "Zr", "Zr", "Zr", "Zr", "Zr", "Zr", "Zr", "Zr", "Zr", "Zr", "Zr", "Zr", "Zr", "Zr", "Zr", "Zr", "Zr", "Zr", "Zr", "Zr", "Zr", "Zr", "Zr", "Zr"], "cartesian_positions_angstrom": [[-3.994, 2.643, -16.721], [-1.83, 4.923, -16.511], [-6.312, 7.841, -16.313], [-4.219, 9.915, -16.248], [-9.796, 11.136, -16.158], [-11.858, 9.008, -16.159], [-4.41, 5.828, -15.088], [-0.95, 2.258, -14.937], [-2.25, 7.888, -15.014], [-8.986, 8.263, -14.774], [1.164, 4.44, -14.88], [-7.044, 10.677, -14.73], [-6.956, 6.288, -13.759], [-3.629, 3.267, -13.929], [3.859, 3.925, -13.507], [-10.744, 9.948, -13.211], [-5.243, 9.0, -13.205], [-1.313, 5.322, -13.357], [-7.979, 9.469, -12.316], [-3.488, 6.88, -12.476], [0.149, 3.083, -12.295], [-10.072, 7.202, -12.14], [-2.502, 1.683, -11.841], [-7.97, 6.138, -11.069], [-0.886, 6.476, -10.764], [-10.829, 8.896, -10.217], [-6.574, 8.378, -10.23], [-2.296, 4.107, -9.948], [-6.414, 4.325, -9.752], [2.214, 4.24, -9.695], [-8.722, 8.726, -8.596], [-12.827, 8.679, -8.418], [-4.343, 8.607, -8.411], [-0.074, 4.245, -8.402], [-4.292, 4.382, -8.239], [0.012, 2.138, -6.831], [-8.69, 6.534, -6.982], [-8.613, 10.799, -6.924], [-0.025, 6.446, -6.86], [-4.332, 6.536, -6.809], [-6.486, 10.809, -5.35], [-2.162, 6.486, -5.35], [-6.486, 6.486, -5.35], [2.162, 2.162, -5.35], [-2.162, 2.162, -5.35], [-10.809, 8.647, -3.822], [-2.162, 8.647, -3.822], [-6.486, 8.647, -3.822], [2.162, 4.324, -3.822], [-2.162, 4.324, -3.822], [-4.324, 8.647, -2.293], [0.0, 4.324, -2.293], [-4.324, 4.324, -2.293], [-8.647, 8.647, -2.293], [4.324, 4.324, -2.293], [-8.647, 6.486, -0.764], [0.0, 6.486, -0.764], [-4.324, 6.486, -0.764], [-8.647, 10.809, -0.764], [0.0, 2.162, -0.764], [-2.162, 6.486, 0.764], [2.162, 2.162, 0.764], [-2.162, 2.162, 0.764], [-6.486, 6.486, 0.764], [-6.486, 10.809, 0.764], [-2.162, 8.647, 2.293], [2.162, 4.324, 2.293], [-2.162, 4.324, 2.293], [-6.486, 8.647, 2.293], [-10.809, 8.647, 2.293], [0.0, 4.324, 3.822], [-8.647, 8.647, 3.822], [4.324, 4.324, 3.822], [-4.324, 4.324, 3.822], [-4.324, 8.647, 3.822], [0.0, 6.486, 5.35], [-8.647, 10.809, 5.35], [0.0, 2.162, 5.35], [-4.324, 6.486, 5.35], [-8.647, 6.486, 5.35], [2.183, 1.938, 6.834], [-6.505, 6.389, 6.869], [-6.452, 10.81, 6.884], [-2.204, 2.079, 6.877], [-2.128, 6.679, 6.898], [-2.326, 4.392, 8.226], [-10.976, 8.568, 8.447], [-6.28, 4.405, 8.614], [-6.449, 8.547, 8.347], [2.209, 4.452, 8.648], [-4.23, 7.574, 9.668], [-0.143, 4.064, 9.716], [-8.78, 8.576, 9.796], [-1.705, 2.134, 10.384], [-3.729, 4.817, 10.845], [-1.149, 6.189, 11.312], [-4.926, 9.972, 11.505], [-7.254, 8.28, 11.663], [1.244, 1.54, 11.71], [-3.348, 7.759, 12.436], [-0.652, 3.521, 12.599], [-9.807, 8.289, 12.681], [-5.484, 5.67, 12.938], [1.905, 5.298, 13.039], [-8.005, 10.808, 13.182], [-5.992, 8.758, 14.096], [-4.412, 2.935, 13.82], [-2.5, 5.35, 14.049], [-8.041, 6.461, 14.174], [2.271, 2.599, 14.283], [0.155, 0.484, 14.333], [-2.842, 8.151, 15.622], [-10.697, 7.335, 15.728], [-1.63, 2.676, 15.559], [-8.632, 9.459, 15.82], [0.541, 4.691, 15.707], [-5.022, 6.11, 15.834], [1.319, 1.683, 17.103], [-2.174, 5.407, 17.101], [-5.676, 8.93, 17.097], [3.478, 3.851, 17.064], [-4.349, 3.255, 16.854], [-7.807, 6.67, 17.191], [-0.439, 3.601, 18.628], [-3.882, 7.161, 18.703], [-7.666, 10.602, 18.63], [1.707, 5.828, 18.538], [-6.022, 4.888, 18.731], [-9.815, 8.411, 18.596], [2.406, 2.93, 19.983], [-1.038, 6.401, 20.072], [-4.534, 9.9, 20.12], [0.258, 0.748, 19.922], [-3.227, 4.278, 20.099], [-6.64, 7.672, 20.103]]}}, {"contact_face": "(10-11)", "contact_strains_percent": [1.9, -3.6], "area_angstrom2": 56.1, "formula": "Te27Zn22Zr37", "electron_barrier_eV": 1.12, "hole_barrier_eV": 0.84, "interface_energy_J_per_m2": -0.32, "rough_electron_barriers_at_the_semiconductors_upper_and_lower_faces_from_the_field_in_its_middle_eV": [1.18, 1.05], "k_mesh": [6, 4, 1], "largest_force_eV_per_angstrom": 0.113, "relaxation_settled": true, "thickest_mixed_layer_angstrom": 1.7, "contact_atoms": 37, "contact_atoms_over_3.6_angstrom_from_the_semiconductors": 23, "structure_from_the_learned_potential": {"lattice_angstrom": [[4.324, 4.324, 0.0], [-8.647, 4.324, 0.0], [-1.644, 0.438, 40.801]], "species": ["Zr", "Zr", "Zr", "Zr", "Zr", "Zr", "Zr", "Zr", "Zr", "Zr", "Zr", "Te", "Te", "Te", "Zn", "Zr", "Zn", "Te", "Te", "Te", "Zn", "Zn", "Zn", "Te", "Te", "Te", "Zn", "Zn", "Zn", "Te", "Te", "Te", "Zn", "Zn", "Zn", "Te", "Te", "Te", "Zn", "Zn", "Zn", "Te", "Te", "Te", "Zn", "Zn", "Zn", "Te", "Te", "Te", "Zn", "Zn", "Zn", "Te", "Te", "Te", "Zn", "Zr", "Zn", "Te", "Te", "Te", "Zr", "Zr", "Zr", "Zr", "Zr", "Zr", "Zr", "Zr", "Zr", "Zr", "Zr", "Zr", "Zr", "Zr", "Zr", "Zr", "Zr", "Zr", "Zr", "Zr", "Zr", "Zr", "Zr", "Zr"], "cartesian_positions_angstrom": [[0.552, 5.587, -17.305], [-2.687, 6.982, -17.222], [3.603, 4.641, -17.065], [-6.445, 6.056, -17.199], [-1.311, 3.279, -17.178], [-4.158, 4.166, -16.644], [0.814, 3.228, -15.018], [-1.509, 5.559, -14.834], [-2.34, 1.96, -14.69], [-6.708, 4.5, -14.722], [-4.706, 6.889, -14.539], [-4.011, 4.122, -13.649], [-0.212, 1.071, -12.932], [0.28, 4.854, -12.603], [-3.106, 6.927, -12.19], [2.09, 2.521, -11.968], [-2.345, 2.095, -11.063], [-6.468, 4.427, -10.179], [-2.241, 4.46, -10.039], [2.244, 4.245, -9.634], [-4.355, 4.313, -8.486], [-0.151, 4.325, -8.379], [-8.423, 4.335, -8.351], [-4.301, 6.458, -6.9], [0.003, 2.171, -6.866], [-0.026, 6.51, -6.903], [-2.162, 2.162, -5.35], [-2.162, 6.486, -5.35], [2.162, 2.162, -5.35], [-2.162, 4.324, -3.822], [-6.486, 4.324, -3.822], [2.162, 4.324, -3.822], [0.0, 0.0, -2.293], [0.0, 4.324, -2.293], [-4.324, 4.324, -2.293], [0.0, 2.162, -0.764], [0.0, 6.486, -0.764], [-4.324, 6.486, -0.764], [-2.162, 6.486, 0.764], [2.162, 2.162, 0.764], [-2.162, 2.162, 0.764], [-6.486, 4.324, 2.293], [2.162, 4.324, 2.293], [-2.162, 4.324, 2.293], [0.0, 4.324, 3.822], [-4.324, 4.324, 3.822], [0.0, 0.0, 3.822], [0.0, 6.486, 5.35], [-4.324, 6.486, 5.35], [0.0, 2.162, 5.35], [2.175, 2.113, 6.883], [-2.154, 2.253, 6.865], [-2.166, 6.41, 6.88], [-6.578, 4.279, 8.332], [-2.426, 4.3, 8.461], [2.345, 4.376, 8.426], [-0.062, 4.403, 9.255], [-6.58, 4.285, 11.145], [2.312, 4.715, 11.119], [-4.152, 6.145, 11.201], [-4.427, 2.236, 11.37], [0.296, 2.248, 11.451], [0.209, 4.476, 13.4], [3.187, 3.241, 13.397], [-1.889, 2.15, 13.533], [-2.341, 6.46, 13.544], [-4.43, 4.205, 13.627], [-7.426, 5.218, 14.047], [-2.076, 4.439, 15.838], [-4.775, 6.173, 15.942], [0.875, 3.174, 15.999], [-3.816, 1.919, 16.123], [-0.894, 0.623, 16.211], [-6.424, 3.459, 16.361], [-1.259, 2.758, 18.462], [-4.141, 4.176, 18.433], [-7.01, 5.651, 18.403], [1.484, 4.423, 18.753], [-1.422, 5.837, 18.763], [-4.261, 7.344, 18.78], [-3.378, 2.256, 20.893], [-6.22, 3.792, 21.01], [-0.447, 0.853, 20.967], [-0.633, 3.917, 21.337], [-3.472, 5.447, 21.188], [2.263, 2.615, 21.212]]}, "structure_relaxed_in_r2scan": {"lattice_angstrom": [[4.324, 4.324, 0.0], [-8.647, 4.324, 0.0], [-2.0, 0.144, 40.745]], "species": ["Zr", "Zr", "Zr", "Zr", "Zr", "Zr", "Zr", "Zr", "Zr", "Zr", "Zr", "Te", "Te", "Te", "Zn", "Zr", "Zn", "Te", "Te", "Te", "Zn", "Zn", "Zn", "Te", "Te", "Te", "Zn", "Zn", "Zn", "Te", "Te", "Te", "Zn", "Zn", "Zn", "Te", "Te", "Te", "Zn", "Zn", "Zn", "Te", "Te", "Te", "Zn", "Zn", "Zn", "Te", "Te", "Te", "Zn", "Zn", "Zn", "Te", "Te", "Te", "Zn", "Zr", "Zn", "Te", "Te", "Te", "Zr", "Zr", "Zr", "Zr", "Zr", "Zr", "Zr", "Zr", "Zr", "Zr", "Zr", "Zr", "Zr", "Zr", "Zr", "Zr", "Zr", "Zr", "Zr", "Zr", "Zr", "Zr", "Zr", "Zr"], "cartesian_positions_angstrom": [[0.695, 5.55, -17.205], [-2.796, 7.016, -17.198], [3.651, 4.793, -17.127], [-6.398, 6.2, -17.18], [-1.404, 3.426, -17.143], [-4.261, 4.18, -16.654], [0.842, 3.256, -15.007], [-1.559, 5.696, -14.847], [-2.374, 2.033, -14.65], [-6.761, 4.571, -14.801], [-4.724, 6.952, -14.556], [-4.084, 4.179, -13.67], [-0.229, 1.098, -12.903], [0.242, 4.865, -12.634], [-3.056, 6.972, -12.261], [2.084, 2.506, -11.961], [-2.301, 2.033, -11.094], [-6.474, 4.393, -10.172], [-2.235, 4.394, -10.05], [2.21, 4.222, -9.614], [-4.339, 4.27, -8.497], [-0.19, 4.279, -8.371], [-8.429, 4.298, -8.367], [-4.301, 6.425, -6.899], [0.001, 2.13, -6.854], [-0.03, 6.478, -6.896], [-2.162, 2.162, -5.35], [-2.162, 6.486, -5.35], [2.162, 2.162, -5.35], [-2.162, 4.324, -3.822], [-6.486, 4.324, -3.822], [2.162, 4.324, -3.822], [0.0, 0.0, -2.293], [0.0, 4.324, -2.293], [-4.324, 4.324, -2.293], [0.0, 2.162, -0.764], [0.0, 6.486, -0.764], [-4.324, 6.486, -0.764], [-2.162, 6.486, 0.764], [2.162, 2.162, 0.764], [-2.162, 2.162, 0.764], [-6.486, 4.324, 2.293], [2.162, 4.324, 2.293], [-2.162, 4.324, 2.293], [0.0, 4.324, 3.822], [-4.324, 4.324, 3.822], [0.0, 0.0, 3.822], [0.0, 6.486, 5.35], [-4.324, 6.486, 5.35], [0.0, 2.162, 5.35], [2.174, 2.117, 6.897], [-2.142, 2.275, 6.862], [-2.172, 6.43, 6.886], [-6.574, 4.292, 8.356], [-2.443, 4.32, 8.452], [2.33, 4.386, 8.439], [-0.085, 4.605, 9.176], [-6.458, 4.296, 11.18], [2.336, 4.662, 11.111], [-4.101, 6.263, 11.199], [-4.331, 2.198, 11.465], [0.394, 2.184, 11.565], [0.222, 4.363, 13.541], [3.21, 3.282, 13.405], [-1.941, 2.131, 13.474], [-2.266, 6.534, 13.61], [-4.381, 4.387, 13.619], [-7.308, 5.172, 14.16], [-2.076, 4.326, 15.862], [-4.364, 6.432, 15.917], [1.231, 3.094, 16.168], [-3.842, 1.768, 16.301], [-0.919, 0.856, 16.148], [-5.963, 3.711, 16.33], [-0.933, 3.071, 18.356], [-3.874, 3.941, 18.637], [-7.418, 5.359, 18.468], [1.815, 4.665, 18.728], [-1.676, 6.058, 18.664], [-4.647, 6.915, 18.924], [-3.922, 1.906, 20.987], [-6.119, 4.019, 20.855], [-0.448, 0.489, 21.057], [-1.189, 3.493, 21.369], [-3.354, 5.574, 21.238], [1.793, 2.703, 21.118]]}}, {"contact_face": "(10-10)", "contact_strains_percent": [-0.7, -6.2], "area_angstrom2": 93.5, "formula": "Te45Zn39Zr50", "electron_barrier_eV": 1.05, "hole_barrier_eV": 0.91, "interface_energy_J_per_m2": -0.39, "k_mesh": [4, 4, 1], "largest_force_eV_per_angstrom": 0.094, "relaxation_settled": true, "thickest_mixed_layer_angstrom": 2.8, "contact_atoms": 50, "contact_atoms_over_3.6_angstrom_from_the_semiconductors": 19, "structure_from_the_learned_potential": {"lattice_angstrom": [[4.324, 8.647, 0.0], [-8.647, 4.324, 0.0], [-3.25, -2.918, 37.483]], "species": ["Zr", "Zr", "Zr", "Zr", "Zr", "Zr", "Zn", "Zr", "Zr", "Zr", "Zr", "Zr", "Zn", "Te", "Zr", "Zr", "Te", "Zr", "Zr", "Te", "Zn", "Te", "Te", "Zn", "Te", "Te", "Te", "Te", "Te", "Zn", "Zn", "Zn", "Zn", "Zn", "Zn", "Te", "Te", "Te", "Te", "Te", "Zn", "Zn", "Zn", "Zn", "Zn", "Te", "Te", "Te", "Te", "Te", "Zn", "Zn", "Zn", "Zn", "Zn", "Te", "Te", "Te", "Te", "Te", "Zn", "Zn", "Zn", "Zn", "Zn", "Te", "Te", "Te", "Te", "Te", "Zn", "Zn", "Zn", "Zn", "Zn", "Te", "Te", "Te", "Te", "Te", "Zn", "Zn", "Zn", "Zn", "Zn", "Te", "Te", "Te", "Te", "Te", "Zn", "Zn", "Zr", "Zr", "Zn", "Te", "Zn", "Te", "Zr", "Zr", "Zr", "Te", "Te", "Te", "Zr", "Zr", "Zr", "Zr", "Zr", "Zr", "Zr", "Zr", "Zr", "Zr", "Zr", "Zr", "Zr", "Zr", "Zr", "Zr", "Zr", "Zr", "Zr", "Zr", "Zr", "Zr", "Zr", "Zr", "Zr", "Zr", "Zr", "Zr", "Zr", "Zr"], "cartesian_positions_angstrom": [[-8.078, 4.982, -16.856], [-6.487, 8.416, -16.302], [-2.346, 5.694, -16.243], [-3.536, 3.166, -15.94], [-0.619, 9.096, -15.908], [3.262, 6.769, -15.51], [2.222, 9.322, -15.757], [-0.435, 3.148, -15.315], [-3.676, 8.346, -15.102], [-5.595, 5.672, -15.108], [0.272, 6.335, -15.076], [-2.312, 11.417, -14.998], [-8.503, 4.759, -14.2], [0.014, 10.894, -13.22], [-2.184, 4.614, -13.22], [2.048, 4.334, -13.216], [-4.164, 10.398, -12.861], [-1.615, 8.512, -12.846], [1.718, 8.586, -13.045], [-4.29, 6.67, -12.651], [-6.456, 4.48, -12.51], [-0.248, 2.397, -12.467], [0.075, 6.307, -12.143], [2.561, 6.413, -10.753], [-2.271, 4.08, -9.952], [-6.488, 4.157, -9.933], [2.169, 8.814, -9.996], [-6.421, 8.362, -9.938], [-2.112, 8.92, -9.889], [-2.348, 6.5, -10.601], [-0.014, 4.3, -8.481], [-4.411, 4.323, -8.398], [-8.593, 4.399, -8.461], [-4.314, 8.681, -8.347], [0.053, 8.644, -8.365], [0.009, 10.811, -6.857], [-4.314, 6.487, -6.874], [-4.341, 10.87, -6.891], [-0.004, 2.181, -6.882], [-0.0, 6.455, -6.918], [2.162, 6.486, -5.35], [-2.162, 2.162, -5.35], [-2.162, 6.486, -5.35], [-2.162, 10.809, -5.35], [-6.486, 6.486, -5.35], [2.162, 8.647, -3.822], [-2.162, 4.324, -3.822], [-2.162, 8.647, -3.822], [-6.486, 4.324, -3.822], [-6.486, 8.647, -3.822], [-4.324, 8.647, -2.293], [0.0, 0.0, -2.293], [0.0, 4.324, -2.293], [0.0, 8.647, -2.293], [-4.324, 4.324, -2.293], [-4.324, 10.809, -0.764], [0.0, 2.162, -0.764], [0.0, 6.486, -0.764], [0.0, 10.809, -0.764], [-4.324, 6.486, -0.764], [-2.162, 6.486, 0.764], [-2.162, 10.809, 0.764], [-6.486, 6.486, 0.764], [2.162, 6.486, 0.764], [-2.162, 2.162, 0.764], [-2.162, 8.647, 2.293], [-6.486, 4.324, 2.293], [-6.486, 8.647, 2.293], [2.162, 8.647, 2.293], [-2.162, 4.324, 2.293], [0.0, 4.324, 3.822], [0.0, 8.647, 3.822], [-4.324, 4.324, 3.822], [-4.324, 8.647, 3.822], [-8.647, 4.324, 3.822], [0.0, 6.486, 5.35], [0.0, 10.809, 5.35], [-4.324, 6.486, 5.35], [-4.324, 10.809, 5.35], [0.0, 2.162, 5.35], [-6.514, 6.457, 6.891], [2.197, 6.527, 6.938], [-2.185, 2.058, 6.884], [-2.156, 6.486, 6.801], [-2.149, 10.841, 6.842], [-2.034, 4.339, 8.342], [-2.264, 8.645, 8.334], [-6.395, 4.264, 8.509], [1.928, 8.658, 8.526], [-6.382, 8.579, 8.511], [-4.325, 5.718, 9.283], [0.137, 5.615, 9.435], [-0.35, 8.29, 10.491], [-4.153, 8.219, 10.565], [-2.135, 6.123, 10.563], [-4.519, 11.13, 10.556], [-6.452, 6.441, 10.96], [-3.526, 2.244, 11.004], [-1.148, 0.686, 11.487], [-6.191, 3.281, 11.535], [1.561, 6.191, 11.94], [-0.027, 3.657, 12.252], [-2.355, 9.139, 12.75], [-4.335, 5.439, 12.628], [0.579, 8.836, 13.343], [-1.377, 6.271, 13.421], [-7.244, 5.399, 13.574], [-2.669, 3.163, 13.638], [-5.488, 8.165, 13.503], [-4.384, 11.246, 13.498], [-5.697, 2.827, 14.968], [0.171, 3.581, 15.201], [1.589, 6.408, 15.132], [-1.279, 0.716, 15.216], [-2.737, 8.56, 15.63], [-4.182, 5.768, 15.489], [0.216, 9.011, 16.375], [-4.202, 11.149, 16.5], [-1.288, 6.003, 16.466], [-5.673, 8.187, 16.574], [-2.954, 3.293, 16.706], [-6.944, 5.24, 16.653], [2.332, 7.902, 18.151], [-1.821, 10.432, 18.08], [0.93, 5.119, 18.1], [-3.528, 7.025, 18.424], [-0.507, 2.16, 18.1], [-4.902, 4.509, 18.893], [-0.719, 7.703, 19.153], [-4.577, 9.616, 19.414], [-1.82, 4.592, 19.499], [-6.562, 7.108, 19.804], [-3.376, 1.744, 19.335], [-7.866, 3.922, 19.558]]}, "structure_relaxed_in_r2scan": {"lattice_angstrom": [[4.324, 8.647, 0.0], [-8.647, 4.324, 0.0], [-2.988, -2.916, 37.533]], "species": ["Zr", "Zr", "Zr", "Zr", "Zr", "Zr", "Zn", "Zr", "Zr", "Zr", "Zr", "Zr", "Zn", "Te", "Zr", "Zr", "Te", "Zr", "Zr", "Te", "Zn", "Te", "Te", "Zn", "Te", "Te", "Te", "Te", "Te", "Zn", "Zn", "Zn", "Zn", "Zn", "Zn", "Te", "Te", "Te", "Te", "Te", "Zn", "Zn", "Zn", "Zn", "Zn", "Te", "Te", "Te", "Te", "Te", "Zn", "Zn", "Zn", "Zn", "Zn", "Te", "Te", "Te", "Te", "Te", "Zn", "Zn", "Zn", "Zn", "Zn", "Te", "Te", "Te", "Te", "Te", "Zn", "Zn", "Zn", "Zn", "Zn", "Te", "Te", "Te", "Te", "Te", "Zn", "Zn", "Zn", "Zn", "Zn", "Te", "Te", "Te", "Te", "Te", "Zn", "Zn", "Zr", "Zr", "Zn", "Te", "Zn", "Te", "Zr", "Zr", "Zr", "Te", "Te", "Te", "Zr", "Zr", "Zr", "Zr", "Zr", "Zr", "Zr", "Zr", "Zr", "Zr", "Zr", "Zr", "Zr", "Zr", "Zr", "Zr", "Zr", "Zr", "Zr", "Zr", "Zr", "Zr", "Zr", "Zr", "Zr", "Zr", "Zr", "Zr", "Zr", "Zr"], "cartesian_positions_angstrom": [[-8.161, 5.02, -16.88], [-6.708, 8.438, -16.349], [-2.57, 6.07, -15.752], [-3.492, 3.316, -15.94], [-0.717, 9.093, -16.022], [3.087, 6.861, -15.641], [2.084, 9.398, -15.761], [-0.587, 3.153, -15.301], [-3.962, 8.586, -15.151], [-5.819, 5.743, -15.076], [0.161, 6.327, -14.994], [-2.4, 11.412, -15.049], [-8.548, 4.775, -14.251], [-0.067, 10.79, -13.305], [-2.094, 4.585, -13.07], [1.918, 4.381, -13.232], [-4.427, 10.636, -12.912], [-1.696, 8.368, -13.004], [1.724, 8.46, -13.086], [-4.222, 6.717, -12.837], [-6.441, 4.367, -12.552], [-0.235, 2.331, -12.461], [0.062, 6.32, -12.054], [2.51, 6.468, -10.617], [-2.278, 4.106, -9.906], [-6.495, 4.245, -9.96], [2.141, 8.891, -9.961], [-6.4, 8.357, -9.962], [-2.133, 8.96, -9.973], [-2.435, 6.521, -10.603], [0.011, 4.302, -8.474], [-4.434, 4.316, -8.386], [-8.608, 4.382, -8.468], [-4.289, 8.661, -8.375], [-0.002, 8.646, -8.396], [-0.006, 10.805, -6.846], [-4.315, 6.484, -6.866], [-4.335, 10.849, -6.893], [0.0, 2.176, -6.876], [-0.004, 6.462, -6.916], [2.162, 6.486, -5.35], [-2.162, 2.162, -5.35], [-2.162, 6.486, -5.35], [-2.162, 10.809, -5.35], [-6.486, 6.486, -5.35], [2.162, 8.647, -3.822], [-2.162, 4.324, -3.822], [-2.162, 8.647, -3.822], [-6.486, 4.324, -3.822], [-6.486, 8.647, -3.822], [-4.324, 8.647, -2.293], [0.0, 0.0, -2.293], [0.0, 4.324, -2.293], [0.0, 8.647, -2.293], [-4.324, 4.324, -2.293], [-4.324, 10.809, -0.764], [0.0, 2.162, -0.764], [0.0, 6.486, -0.764], [0.0, 10.809, -0.764], [-4.324, 6.486, -0.764], [-2.162, 6.486, 0.764], [-2.162, 10.809, 0.764], [-6.486, 6.486, 0.764], [2.162, 6.486, 0.764], [-2.162, 2.162, 0.764], [-2.162, 8.647, 2.293], [-6.486, 4.324, 2.293], [-6.486, 8.647, 2.293], [2.162, 8.647, 2.293], [-2.162, 4.324, 2.293], [0.0, 4.324, 3.822], [0.0, 8.647, 3.822], [-4.324, 4.324, 3.822], [-4.324, 8.647, 3.822], [-8.647, 4.324, 3.822], [0.0, 6.486, 5.35], [0.0, 10.809, 5.35], [-4.324, 6.486, 5.35], [-4.324, 10.809, 5.35], [0.0, 2.162, 5.35], [-6.517, 6.477, 6.904], [2.205, 6.545, 6.965], [-2.186, 2.058, 6.896], [-2.154, 6.468, 6.803], [-2.14, 10.834, 6.871], [-2.051, 4.339, 8.369], [-2.264, 8.622, 8.319], [-6.39, 4.276, 8.518], [1.963, 8.687, 8.552], [-6.414, 8.603, 8.498], [-4.308, 5.694, 9.305], [0.115, 5.613, 9.439], [-0.38, 8.244, 10.525], [-4.166, 8.246, 10.553], [-2.155, 6.129, 10.667], [-4.504, 11.131, 10.599], [-6.348, 6.422, 10.987], [-3.516, 2.198, 11.094], [-1.144, 0.642, 11.619], [-6.18, 3.228, 11.496], [1.56, 6.139, 11.955], [0.119, 3.497, 12.438], [-2.311, 9.032, 12.753], [-4.226, 5.392, 12.693], [0.63, 8.783, 13.375], [-1.176, 6.167, 13.538], [-7.134, 5.263, 13.604], [-2.562, 3.086, 13.767], [-5.532, 8.052, 13.523], [-4.316, 11.123, 13.554], [-5.659, 2.713, 15.069], [0.183, 3.395, 15.456], [1.643, 6.261, 15.134], [-1.191, 0.619, 15.247], [-2.683, 8.447, 15.59], [-4.105, 5.61, 15.564], [0.237, 8.791, 16.366], [-4.179, 11.035, 16.574], [-1.262, 5.832, 16.499], [-5.614, 8.06, 16.565], [-2.927, 3.021, 16.781], [-6.972, 5.146, 16.615], [2.432, 8.13, 18.261], [-1.752, 10.292, 18.065], [1.112, 5.16, 18.151], [-3.418, 7.076, 18.405], [-0.366, 2.092, 18.35], [-4.861, 4.496, 18.798], [-0.591, 7.586, 19.189], [-4.418, 9.556, 19.632], [-1.768, 4.578, 19.443], [-6.37, 7.119, 19.807], [-3.542, 1.859, 19.598], [-7.72, 3.789, 19.69]]}}], "notes_on_the_results": {"notes": ["in cells 1, 2, 3 and 4 the two interfaces together are rich in the semiconductor's anions, as the search could choose among a face's endings and add atoms; a real contact with fewer to draw on could have another barrier", "in all of its cells the two crystals have mixed, so the interface isn't abrupt: the barrier there is that of the mixed layer found, and not of the contact's own crystal and face, and the interface energy includes the heat of that reaction, as far as this thin cell and short search let it go", "the search could add or remove atoms at the chemical potentials given, as if from a reservoir, and the interface energy includes what that gained; had the two crystals been their only source, with pure elements left over, the same cells would give −0.07 J/m², or less if those elements reacted in turn", "in cell 3 the thin contact has sheared, changed its structure or lost its order, as most atoms in its middle have left its crystal's sites, and the interface energy includes what that gained", "the calculated gap is 0.2 to 0.4 eV narrower than the measured one"]}, "run_times": ["structure search with the learned potential PET-MAD, 6 runs (86 to 174 atoms): 310 to 777 s each on 16 vCPUs (AMD EPYC, Intel Xeon).", "r²SCAN relaxation in our DFT code, 4 runs (86 to 135 atoms): 122 to 562 s each on 16 vCPUs (AMD EPYC).", "r²SCAN single point in our DFT code (111 atoms): 406 s on 16 vCPUs (AMD EPYC).", "r²SCAN single point in our DFT code, 2 runs (86 to 135 atoms): 160 to 195 s each on 16 vCPUs (Intel Xeon).", "r²SCAN single point in our DFT code (134 atoms): 171 s on 60 vCPUs (Intel Xeon)."]}